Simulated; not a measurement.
{"material": "amorphous Si₀.₆Zn₀.₄O₁.₆ on monolayer WSe₂", "family": "amorphous insulators on monolayer channels", "design": {"channel": "WSe2", "host": "Si", "guest": "Zn", "share": 0.4, "nitrogen": 0}, "what": "one periodic stack of amorphous Si₀.₆Zn₀.₄O₁.₆ and monolayer WSe₂, with two interfaces", "formula": "W12Zn22H8O92Se24Si33", "method": "A stack is periodic, with one perfect trigonal prismatic sheet of 12 formula units between the two faces of a film of the insulator. The film was melted and quenched alone by the learned potential PET-MAD, with every mass set to 25 u, and four hydrogens on each face, which extra anions balance (two H₂O in an oxide). Restraints kept it within 21 Å, the anions apart, and each hydrogen on an anion near its face. That potential, with D3's dispersion, laid the sheet on the film and set the stack's height. Then r²SCAN+rVV10 relaxed its atoms for up to about eight steps at Γ, and r²SCAN at one other k-point lined up the sheet and the film's middle by the potentials at their atoms. The insulator's edges are medians over 6 cells of the glass alone, which PET-MAD quenched and r²SCAN relaxed. They are from PBE0 with 1/ε∞ of exact exchange, in one snapshot of PET-MAD's zero-point and 300 K vibrations. The sheet is cut from the 2H crystal, as r²SCAN+rVV10 relaxes that. Its edges are the free sheet's in HSE06, each moved as spin–orbit coupling moves r²SCAN's. The code is our DFT code, but for the crystal, the spin–orbit shifts and the glass's ε∞, which are VASP's. VASP is version 6.6.1, in our patched build r9 for the channel, and its unpatched build for the permittivity. Stacks and cells of the glass are tested by their structures, with limits of our own, and those that fail are left out of the means. A stack fails if its film flew apart in the melt, if its film is polarised, if it holds a molecule of N₂, or if it partly crystallised. A cell of the glass fails for either of the last two reasons, and also counts as partly crystallised if neighbouring cations' bond-order vectors q₆ overlap by over 0.5 on average. One with a bond between two anions is also run in r²SCAN on 2×2×2 k-points, and fails unless it has a gap of at least 0.5 eV there. Any that fail several tests are counted under only one. The method's own check against measurements was made without these tests. A film counts as polarised if its ions' formal charges, such as −2 for O, add up to a dipole of over 15 e Å, or if its potential varies by over 1 eV with depth. That potential is r²SCAN's at the atoms, less the bulk glass's, averaged over each of six layers 3 Å deep, and without the part that the two surfaces share in the median of this design's films.", "check_against_measurements": {"summary": "This method failed its check, against 20 barriers for holes by photoemission on MoS₂ and WS₂ of one or more layers. A change of insulator was 1.31 eV off (root mean square), where 0.5 was allowed and predicting no change gives 1.28. The values were 1.0 eV off, and the worst, one each of TiO₂ and ZnO, 2.5 eV. Three changes of channel on silica were 0.95 eV off, against 0.57. Six conduction edges by internal photoemission were from 0.4 eV too low to 1.4 eV too high. These figures are from before hydrogen was tethered to the anions in the melt. The channel's gap, which the barrier for electrons subtracts, is unchecked, as are the density, the permittivity and the bonds.", "properties": {}}, "caveats": ["A stack has a gap if r²SCAN gives it over 0.3 eV at its one k-point. The others are averaged in, and the mean is unsound if they are the majority.", "By our own rule, a cell is partly crystallised if its cations' strongest Bragg peak is over half a perfect crystal's. Glassy ones have 0.15 to 0.4 of it, and some lie between.", "The hybrid's gaps of these glasses can miss those of real films by about 2 eV either way. Silica's is 9.9 eV against a measured 8.9 (Afanas'ev and Stesmans, 2000).", "The quick quench leaves defects in some films, such as molecules of water, or silicon with under four anions."], "caution": "Some of these results are doubtful; see the notes after them.", "against_photoemission": "This very pair wasn't compared. In the check's SiO₂ on multilayer WSe₂, the insulator's conduction edge over the channel's valence edge is 0.41 eV below one group's measured value. This design may miss by another amount.", "this_stack": {"electron_barrier_ev": 1.621, "hole_barrier_ev": 3.633, "r2scan_gap_at_one_k_point_ev": 2.233}, "mean_of_all_stacks": {"electron_barrier_ev": 1.449, "hole_barrier_ev": 3.807, "percent_with_a_gap": 100.0}, "stacks_in_the_mean": "11 of 16", "partly_crystallised": false, "strongest_bragg_peak_of_the_cations": 0.171, "closest_pair_across_without_hydrogen": {"atoms": "Se–Zn", "angstrom": 2.52}, "hydrogens_on_no_anion": 0, "oxygens_with_two_or_more_hydrogens": 0, "silicons_with_under_four_anions": 0, "quench_ps": 14.4, "structure_from_learned_potential": {"lattice_angstrom": [[11.424, 0.0, 0.0], [-5.712, 9.894, 0.0], [0.0, 0.0, 26.181]], "sites_fractional": [["W", 0.1588, 0.6836, 0.0644], ["Se", 0.8234, 0.3515, 0.001], ["Se", 0.8253, 0.3511, 0.128], ["W", 0.3249, 0.0174, 0.0641], ["Se", 0.9914, 0.6837, 0.0011], ["Se", 0.9926, 0.6842, 0.1284], ["W", 0.1604, 0.184, 0.0646], ["Se", 0.8238, 0.8494, 0.001], ["Se", 0.8246, 0.8502, 0.1286], ["W", 0.325, 0.5175, 0.0648], ["Se", 0.9904, 0.1824, 0.0029], ["Se", 0.9908, 0.1861, 0.1261], ["W", 0.4915, 0.85, 0.0645], ["Se", 0.1598, 0.5183, 0.0002], ["Se", 0.158, 0.5173, 0.128], ["W", 0.4917, 0.3509, 0.0652], ["Se", 0.157, 0.0157, 0.0013], ["Se", 0.1585, 0.0168, 0.1278], ["W", 0.6579, 0.6841, 0.065], ["Se", 0.3266, 0.3514, 0.0018], ["Se", 0.3245, 0.3507, 0.1286], ["W", 0.8212, 0.0139, 0.065], ["Se", 0.4915, 0.6833, 0.001], ["Se", 0.4912, 0.684, 0.1286], ["W", 0.6579, 0.1839, 0.0648], ["Se", 0.3253, 0.8504, 0.0007], ["Se", 0.3252, 0.8514, 0.1273], ["W", 0.8245, 0.5175, 0.065], ["Se", 0.4924, 0.1849, 0.0014], ["Se", 0.4905, 0.1832, 0.1281], ["W", 0.9904, 0.85, 0.0649], ["Se", 0.6579, 0.5173, 0.0015], ["Se", 0.6582, 0.5179, 0.1285], ["W", 0.9916, 0.3541, 0.0638], ["Se", 0.6575, 0.0168, 0.001], ["Se", 0.6562, 0.0167, 0.1285], ["O", 0.1414, 0.8059, 0.3935], ["Zn", 0.3512, 0.176, 0.5863], ["O", 0.2713, 0.1829, 0.3543], ["Si", 0.0585, 0.2218, 0.7046], ["O", 0.2451, 0.6572, 0.4318], ["Zn", 0.0998, 0.632, 0.8335], ["Si", 0.8365, 0.7995, 0.7171], ["Si", 0.2779, 0.659, 0.5881], ["O", 0.089, 0.3306, 0.4951], ["O", 0.4411, 0.717, 0.718], ["Si", 0.7168, 0.7899, 0.4355], ["Zn", 0.1863, 0.2184, 0.4941], ["O", 0.2819, 0.3116, 0.2725], ["O", 0.8768, 0.2442, 0.367], ["O", 0.3567, 0.3011, 0.4463], ["O", 0.6305, 0.1164, 0.4111], ["O", 0.0554, 0.347, 0.6773], ["Zn", 0.9918, 0.1891, 0.9064], ["Si", 0.6258, 0.2971, 0.2793], ["O", 0.9565, 0.0846, 0.3187], ["O", 0.844, 0.3145, 0.494], ["O", 0.8522, 0.5028, 0.4329], ["Si", 0.0611, 0.996, 0.6461], ["Si", 0.7145, 0.1756, 0.3587], ["Zn", 0.5193, 0.4513, 0.4723], ["Si", 0.8093, 0.8379, 0.6077], ["O", 0.2887, 0.8306, 0.7261], ["O", 0.0176, 0.105, 0.6628], ["O", 0.7609, 0.9568, 0.2391], ["Zn", 0.6288, 0.3411, 0.5716], ["O", 0.6504, 0.4346, 0.6383], ["Si", 0.033, 0.6495, 0.5471], ["O", 0.8467, 0.6522, 0.717], ["O", 0.6451, 0.3832, 0.5005], ["Zn", 0.6254, 0.0867, 0.6258], ["O", 0.2247, 0.0515, 0.2649], ["Si", 0.4947, 0.4292, 0.7958], ["O", 0.7888, 0.2201, 0.6666], ["O", 0.6879, 0.2909, 0.3339], ["Zn", 0.9516, 0.7398, 0.7879], ["Zn", 0.0666, 0.717, 0.2488], ["O", 0.7031, 0.4496, 0.2577], ["O", 0.4315, 0.2841, 0.7658], ["O", 0.9699, 0.93, 0.5928], ["O", 0.5046, 0.8351, 0.8346], ["Si", 0.5336, 0.6486, 0.7229], ["O", 0.4661, 0.2356, 0.2837], ["O", 0.5423, 0.5866, 0.6675], ["O", 0.5161, 0.4909, 0.5741], ["O", 0.9323, 0.4856, 0.6551], ["O", 0.6554, 0.4879, 0.8029], ["O", 0.9335, 0.0163, 0.8724], ["O", 0.1951, 0.1713, 0.8158], ["Si", 0.7287, 0.9788, 0.528], ["Zn", 0.9925, 0.6871, 0.6643], ["O", 0.5694, 0.0713, 0.8853], ["Si", 0.6163, 0.5515, 0.6232], ["O", 0.2197, 0.723, 0.2324], ["O", 0.7571, 0.6778, 0.6025], ["O", 0.6803, 0.0994, 0.8064], ["Zn", 0.1554, 0.9165, 0.5663], ["O", 0.2061, 0.2494, 0.7237], ["O", 0.397, 0.1042, 0.4109], ["O", 0.7221, 0.8771, 0.5726], ["Si", 0.933, 0.3458, 0.6434], ["O", 0.6943, 0.8844, 0.4764], ["O", 0.2269, 0.6771, 0.3302], ["O", 0.7246, 0.5939, 0.3399], ["O", 0.6334, 0.6215, 0.44], ["O", 0.5195, 0.1682, 0.5972], ["O", 0.2134, 0.0483, 0.6319], ["Si", 0.7567, 0.6048, 0.2789], ["O", 0.2769, 0.2914, 0.5605], ["O", 0.1751, 0.3081, 0.894], ["O", 0.3026, 0.0436, 0.5311], ["O", 0.918, 0.8818, 0.7702], ["O", 0.4579, 0.5254, 0.7636], ["Zn", 0.968, 0.0511, 0.8012], ["O", 0.3086, 0.1707, 0.9041], ["O", 0.9188, 0.2275, 0.2642], ["O", 0.1304, 0.5839, 0.5569], ["O", 0.1525, 0.0703, 0.4443], ["O", 0.0072, 0.8687, 0.6854], ["O", 0.6413, 0.0414, 0.5511], ["Si", 0.2766, 0.4319, 0.3061], ["O", 0.0971, 0.7626, 0.5013], ["Si", 0.2424, 0.7513, 0.3845], ["O", 0.6834, 0.7378, 0.7448], ["O", 0.4437, 0.9468, 0.4736], ["O", 0.1262, 0.36, 0.3333], ["O", 0.3138, 0.5382, 0.593], ["O", 0.2745, 0.7067, 0.6459], ["Si", 0.4695, 0.0182, 0.4203], ["Zn", 0.5674, 0.6033, 0.3619], ["Si", 0.2682, 0.9158, 0.77], ["O", 0.6628, 0.6569, 0.251], ["Zn", 0.2234, 0.5001, 0.4651], ["Zn", 0.8189, 0.6299, 0.4047], ["O", 0.8506, 0.2201, 0.8909], ["O", 0.022, 0.0752, 0.2224], ["O", 0.415, 0.3953, 0.8498], ["Si", 0.3106, 0.1942, 0.2949], ["Si", 0.9759, 0.2376, 0.3246], ["Zn", 0.7892, 0.1973, 0.7415], ["O", 0.6581, 0.0471, 0.3213], ["Si", 0.9035, 0.0725, 0.2587], ["O", 0.7736, 0.3641, 0.7561], ["O", 0.3788, 0.5096, 0.4991], ["O", 0.3866, 0.4982, 0.3497], ["O", 0.3693, 0.7894, 0.5538], ["O", 0.8813, 0.1078, 0.5196], ["O", 0.913, 0.7039, 0.2667], ["O", 0.8804, 0.5338, 0.5361], ["Si", 0.2724, 0.2648, 0.8679], ["O", 0.2873, 0.544, 0.2648], ["Zn", 0.7663, 0.4498, 0.6936], ["Si", 0.7654, 0.4376, 0.8082], ["O", 0.0509, 0.7408, 0.5968], ["O", 0.871, 0.8148, 0.4312], ["O", 0.9513, 0.1724, 0.7527], ["Si", 0.2954, 0.163, 0.414], ["O", 0.2488, 0.6281, 0.8533], ["Si", 0.7179, 0.1902, 0.8636], ["O", 0.2432, 0.0341, 0.7469], ["Si", 0.8044, 0.4328, 0.4867], ["O", 0.5128, 0.9434, 0.6687], ["Si", 0.3629, 0.4565, 0.5572], ["O", 0.9111, 0.5711, 0.8222], ["Si", 0.3887, 0.8069, 0.6875], ["Si", 0.2707, 0.1827, 0.7605], ["Si", 0.302, 0.6918, 0.275], ["O", 0.4038, 0.9931, 0.8053], ["O", 0.4604, 0.8109, 0.2778], ["O", 0.6531, 0.1986, 0.2386], ["O", 0.1406, 0.8094, 0.8044], ["Zn", 0.6099, 0.9826, 0.251], ["Zn", 0.2805, 0.7828, 0.49], ["Zn", 0.4567, 0.0135, 0.5434], ["Zn", 0.0653, 0.8734, 0.4428], ["Si", 0.9412, 0.2706, 0.5236], ["O", 0.9461, 0.3132, 0.5839], ["Zn", 0.5502, 0.863, 0.3468], ["O", 0.4038, 0.8861, 0.3799], ["O", 0.7907, 0.8596, 0.6676], ["O", 0.7146, 0.3283, 0.8541], ["O", 0.6522, 0.8005, 0.3806], ["Si", 0.526, 0.9836, 0.8312], ["H", 0.7501, 0.2314, 0.2369], ["H", 0.1306, 0.0229, 0.2588], ["H", 0.1056, 0.1609, 0.2236], ["H", 0.7005, 0.7537, 0.2467], ["H", 0.4132, 0.7554, 0.8395], ["H", 0.8394, 0.9524, 0.8781], ["H", 0.2339, 0.5411, 0.8643], ["H", 0.3783, 0.1528, 0.8929]]}, "structure_after_r2scan": {"lattice_angstrom": [[11.424, 0.0, 0.0], [-5.712, 9.894, 0.0], [0.0, 0.0, 26.181]], "sites_fractional": [["W", 0.1589, 0.695, 0.0656], ["Se", 0.8219, 0.3624, 0.0017], ["Se", 0.8245, 0.362, 0.1299], ["W", 0.3235, 0.0276, 0.065], ["Se", 0.9901, 0.6948, 0.0027], ["Se", 0.9921, 0.6949, 0.1297], ["W", 0.1597, 0.1946, 0.0659], ["Se", 0.8229, 0.8603, 0.0024], ["Se", 0.8232, 0.8601, 0.1307], ["W", 0.3227, 0.5271, 0.0661], ["Se", 0.9894, 0.193, 0.0041], ["Se", 0.9904, 0.198, 0.1277], ["W", 0.4896, 0.8611, 0.0658], ["Se", 0.1584, 0.5293, 0.0012], ["Se", 0.1565, 0.5281, 0.1297], ["W", 0.4907, 0.3622, 0.0663], ["Se", 0.155, 0.0262, 0.002], ["Se", 0.1592, 0.0279, 0.1295], ["W", 0.6571, 0.6944, 0.0665], ["Se", 0.3253, 0.3622, 0.0025], ["Se", 0.3238, 0.3614, 0.1304], ["W", 0.8207, 0.0246, 0.0668], ["Se", 0.4901, 0.6939, 0.0023], ["Se", 0.4894, 0.6943, 0.1301], ["W", 0.6576, 0.1949, 0.0663], ["Se", 0.3243, 0.8613, 0.0012], ["Se", 0.3243, 0.8628, 0.1292], ["W", 0.8225, 0.5274, 0.0663], ["Se", 0.4922, 0.196, 0.0023], ["Se", 0.4892, 0.194, 0.1295], ["W", 0.9899, 0.862, 0.0665], ["Se", 0.657, 0.5283, 0.0023], ["Se", 0.6567, 0.528, 0.1304], ["W", 0.9903, 0.3653, 0.065], ["Se", 0.657, 0.0275, 0.0026], ["Se", 0.6546, 0.0266, 0.1304], ["O", 0.1431, 0.8016, 0.3938], ["Zn", 0.3537, 0.1751, 0.5866], ["O", 0.2669, 0.1806, 0.3545], ["Si", 0.0585, 0.2187, 0.7045], ["O", 0.2469, 0.6537, 0.4321], ["Zn", 0.1007, 0.6284, 0.8321], ["Si", 0.8387, 0.798, 0.7167], ["Si", 0.279, 0.6562, 0.5879], ["O", 0.0918, 0.3276, 0.4953], ["O", 0.4441, 0.7166, 0.7174], ["Si", 0.7176, 0.7862, 0.4343], ["Zn", 0.1877, 0.2133, 0.4947], ["O", 0.2813, 0.3093, 0.2724], ["O", 0.8754, 0.2425, 0.3665], ["O", 0.3584, 0.2955, 0.4466], ["O", 0.6298, 0.1168, 0.4108], ["O", 0.0561, 0.3449, 0.6776], ["Zn", 0.9936, 0.19, 0.9077], ["Si", 0.621, 0.2932, 0.2789], ["O", 0.953, 0.0816, 0.3185], ["O", 0.8469, 0.3122, 0.494], ["O", 0.8553, 0.5007, 0.4326], ["Si", 0.0614, 0.9947, 0.6455], ["Si", 0.7132, 0.1746, 0.3581], ["Zn", 0.5203, 0.4479, 0.4711], ["Si", 0.8099, 0.8352, 0.6073], ["O", 0.2927, 0.8313, 0.7258], ["O", 0.0171, 0.1031, 0.662], ["O", 0.7559, 0.9541, 0.2397], ["Zn", 0.6345, 0.343, 0.5715], ["O", 0.6518, 0.4319, 0.6385], ["Si", 0.0341, 0.6468, 0.5471], ["O", 0.8477, 0.6502, 0.7163], ["O", 0.647, 0.3797, 0.4999], ["Zn", 0.6279, 0.0844, 0.6247], ["O", 0.2194, 0.0472, 0.2653], ["Si", 0.4959, 0.4274, 0.7959], ["O", 0.7897, 0.2166, 0.6663], ["O", 0.6874, 0.2899, 0.3329], ["Zn", 0.9523, 0.74, 0.7899], ["Zn", 0.0618, 0.7113, 0.2467], ["O", 0.6949, 0.4449, 0.2565], ["O", 0.4327, 0.2835, 0.765], ["O", 0.9703, 0.9279, 0.5923], ["O", 0.5061, 0.8336, 0.8337], ["Si", 0.5354, 0.6472, 0.7232], ["O", 0.4615, 0.2284, 0.2853], ["O", 0.543, 0.5827, 0.6681], ["O", 0.5172, 0.4876, 0.5745], ["O", 0.9327, 0.4823, 0.6544], ["O", 0.6569, 0.4867, 0.8021], ["O", 0.9395, 0.0178, 0.8731], ["O", 0.1972, 0.1709, 0.8159], ["Si", 0.7301, 0.9754, 0.527], ["Zn", 0.9916, 0.6843, 0.6641], ["O", 0.5718, 0.0692, 0.8852], ["Si", 0.6171, 0.5488, 0.6237], ["O", 0.2173, 0.7203, 0.2327], ["O", 0.7575, 0.6749, 0.6025], ["O", 0.6805, 0.098, 0.8058], ["Zn", 0.1603, 0.9135, 0.5672], ["O", 0.206, 0.2454, 0.7233], ["O", 0.3928, 0.0969, 0.4087], ["O", 0.7224, 0.8729, 0.5715], ["Si", 0.9338, 0.3425, 0.6433], ["O", 0.6964, 0.8819, 0.4752], ["O", 0.2283, 0.6725, 0.3304], ["O", 0.7233, 0.5875, 0.3394], ["O", 0.6335, 0.6179, 0.4393], ["O", 0.5235, 0.1685, 0.5959], ["O", 0.2142, 0.0468, 0.6316], ["Si", 0.7519, 0.6001, 0.278], ["O", 0.2783, 0.2887, 0.5607], ["O", 0.1759, 0.309, 0.8931], ["O", 0.3037, 0.0429, 0.5312], ["O", 0.9202, 0.8807, 0.7699], ["O", 0.4599, 0.5255, 0.7645], ["Zn", 0.9691, 0.0496, 0.8019], ["O", 0.306, 0.1688, 0.9054], ["O", 0.9179, 0.2259, 0.2637], ["O", 0.1305, 0.5806, 0.5577], ["O", 0.1517, 0.066, 0.4447], ["O", 0.0077, 0.8677, 0.6849], ["O", 0.6434, 0.039, 0.5502], ["Si", 0.2753, 0.4294, 0.3056], ["O", 0.0989, 0.76, 0.5015], ["Si", 0.2441, 0.7471, 0.3843], ["O", 0.6858, 0.7369, 0.7444], ["O", 0.4441, 0.9462, 0.4732], ["O", 0.1249, 0.3573, 0.3328], ["O", 0.3157, 0.5358, 0.5929], ["O", 0.2759, 0.7046, 0.6457], ["Si", 0.4691, 0.0149, 0.4192], ["Zn", 0.5664, 0.5992, 0.3598], ["Si", 0.27, 0.9144, 0.77], ["O", 0.6554, 0.6534, 0.2533], ["Zn", 0.2265, 0.496, 0.464], ["Zn", 0.8183, 0.6245, 0.4035], ["O", 0.8539, 0.2212, 0.8892], ["O", 0.0169, 0.0704, 0.2219], ["O", 0.4176, 0.392, 0.8501], ["Si", 0.3062, 0.1899, 0.295], ["Si", 0.9743, 0.2354, 0.324], ["Zn", 0.7894, 0.1943, 0.7417], ["O", 0.6557, 0.0454, 0.3211], ["Si", 0.8995, 0.0697, 0.2584], ["O", 0.7761, 0.3626, 0.756], ["O", 0.3808, 0.5057, 0.4989], ["O", 0.3846, 0.4959, 0.3499], ["O", 0.3704, 0.7856, 0.5533], ["O", 0.8831, 0.1045, 0.5194], ["O", 0.9074, 0.698, 0.2642], ["O", 0.8813, 0.531, 0.5359], ["Si", 0.2733, 0.2638, 0.8685], ["O", 0.2866, 0.5412, 0.2641], ["Zn", 0.7679, 0.4478, 0.6937], ["Si", 0.7663, 0.4358, 0.808], ["O", 0.0512, 0.738, 0.5969], ["O", 0.8714, 0.8094, 0.4302], ["O", 0.9512, 0.1687, 0.7526], ["Si", 0.2935, 0.1582, 0.4134], ["O", 0.2493, 0.6234, 0.851], ["Si", 0.719, 0.1888, 0.8632], ["O", 0.2438, 0.0321, 0.7472], ["Si", 0.8066, 0.4299, 0.4862], ["O", 0.5138, 0.9419, 0.6674], ["Si", 0.3644, 0.4535, 0.5572], ["O", 0.9122, 0.5694, 0.8218], ["Si", 0.3906, 0.8056, 0.6869], ["Si", 0.2716, 0.181, 0.7608], ["Si", 0.3011, 0.6889, 0.2745], ["O", 0.4045, 0.9918, 0.8057], ["O", 0.4593, 0.8088, 0.2772], ["O", 0.6467, 0.1942, 0.2379], ["O", 0.1419, 0.8063, 0.8037], ["Zn", 0.6058, 0.9831, 0.2501], ["Zn", 0.2829, 0.7806, 0.4897], ["Zn", 0.4622, 0.0196, 0.5414], ["Zn", 0.0651, 0.8688, 0.4424], ["Si", 0.9437, 0.2675, 0.5235], ["O", 0.9475, 0.3088, 0.5839], ["Zn", 0.5527, 0.8598, 0.3449], ["O", 0.4056, 0.8814, 0.3798], ["O", 0.7911, 0.8573, 0.6671], ["O", 0.7131, 0.3255, 0.8535], ["O", 0.653, 0.7963, 0.3794], ["Si", 0.5272, 0.982, 0.8312], ["H", 0.7437, 0.2318, 0.2327], ["H", 0.1272, 0.0221, 0.2565], ["H", 0.099, 0.1577, 0.2209], ["H", 0.6932, 0.7497, 0.2473], ["H", 0.4151, 0.7531, 0.8385], ["H", 0.8485, 0.9482, 0.8809], ["H", 0.2351, 0.5381, 0.8641], ["H", 0.3819, 0.1575, 0.8969]]}, "definitions": "The barrier for holes is the channel's valence edge less the insulator's, and that for electrons is the insulator's conduction edge less the channel's. By our own rule, the glass's valence edge passes over one filled level for every 20 anions, which in oxides usually puts it 0.2 to 0.7 eV under the highest, and with nitrogen can put it further. Its conduction edge passes over up to as many empty levels that are spread over fewer than ten atoms.", "notes_on_the_results": {"caveats": ["The barriers rest on the dipoles of the film's faces, which the potential and the assumed amount of hydrogen set, and the standard errors leave that out. The potential feels no long-range field, and nothing keeps a film unpolarised. So a stack's barriers are for the film's middle, between faces whose own can differ by up to 1 eV in the stacks that count. An insulator that is grown on a sheet may meet it quite differently, and its screening of the sheet's gap isn't included."]}, "run_times": ["r²SCAN and HSE06 on the channel in our DFT code, 2 runs (3 to 12 atoms): 24 to 45 s each on 16 vCPUs (AMD EPYC, Intel Xeon).", "melt, quench and vibrations of the glass with PET-MAD, 6 runs (122 atoms): 2,697 to 2,878 s each on 4 vCPUs (AMD EPYC).", "r²SCAN relaxation of the glass in our DFT code, 6 runs (122 atoms): 126 to 571 s each on 16 vCPUs (AMD EPYC).", "levels of the glass in our DFT code, once with HSE06 and twice with dielectric-dependent PBE0, 6 runs (122 atoms): 327 to 567 s each on 16 vCPUs (AMD EPYC, Intel Xeon).", "melt and quench of the film with PET-MAD, 16 runs (155 atoms): 1,751 to 3,048 s each on 4 vCPUs (AMD EPYC).", "relaxation of the sheet on the film with PET-MAD and D3, 16 runs (191 atoms): 225 to 1,065 s each on 4 vCPUs (AMD EPYC).", "r²SCAN+rVV10 relaxation of the stack in our DFT code, 16 runs (191 atoms): 89 to 260 s each on 16 vCPUs (AMD EPYC, Intel Xeon)."]}